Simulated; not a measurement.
{"formula": "Ca2Au4In3", "space_group": "Cmce", "property": "plasma frequency and Fermi velocity", "method": {"name": "r²SCAN", "program": "The DFT code and BoltzTraP2 26.3.1", "known_error": "In our tests on 28 metals, its plasma frequencies missed the measured ones by 13% in the median and were mostly too high, most of all in the magnets Fe and FeSn, at 1.7 and 2.6 times the measured."}, "notes": ["BoltzTraP2 interpolated the bands from 1575 irreducible k-points. The sums over the Fermi surface are at 300 K, without spin–orbit coupling. The plasma frequency is Drude's, unscreened. All electrons are taken to have one mean free path λ, which isn't calculated. Correlations that make electrons heavier are left out."], "structure": {"cell": {"a": 6.135, "b": 16.891, "c": 7.837}, "sites": [["Ca", "8f", 0, 0.0996, 0.4031], ["Au", "8e", 0.25, 0.4345, 0.25], ["Au", "8f", 0, 0.1685, 0.031], ["In", "4a", 0, 0, 0], ["In", "8e", 0.25, 0.2665, 0.25]], "relaxed_in": "r²SCAN", "starting_structure": "a calculated one from the Alexandria database"}, "values": {"plasma_frequency_eV": 4.49, "rms_fermi_velocity_1e5_m_per_s": 6.84, "resistivity_times_mean_free_path_1e-16_ohm_m2": 17.9, "lowest_plasma_frequency_eV": 4.22, "highest_plasma_frequency_eV": 4.67, "resistivity_times_mean_free_path_along_best_axis_1e-16_ohm_m2": 16.5, "resistivity_times_mean_free_path_along_worst_axis_1e-16_ohm_m2": 19.5}, "ground_state": {"method": "r²SCAN", "program": "dft", "energy_above_hull_meV_per_atom": 44, "magnetic_order": "none"}, "notes_on_the_results": {"notes": ["The plasma frequency is 4.67 eV along c, 4.56 along b and 4.22 along a, with a root mean square of 4.49. On their own k-mesh, these sums have 0.37 states per eV and atom at the Fermi level.", "The resistivity times λ is 16.5 × 10⁻¹⁶ Ω m² along c, 17.9 along b and 19.5 along a, with a harmonic mean of 17.9."]}, "run_times": {"this_property": ["r²SCAN single point with band energies, 11 runs (18 atoms, 120 k-points): from 34 s (bands at 42 k-points) to 2.4 min (bands at 320 k-points) on 16 vCPUs (Intel Xeon), summing to 15 min.", "BoltzTraP2, band interpolation and Boltzmann transport, 5 runs (18 atoms, 10 bands): from 3 s (42 irreducible k-points) to 17 s (1,575 irreducible k-points) on 4 vCPUs (Intel Xeon), summing to 39 s.", "Together these used 4.0 vCPU-hours."]}}